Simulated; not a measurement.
{"formula": "Zr2NiZn", "space_group": "P4/mmm", "property": "magnetic moments under pressure", "method": {"name": "r²SCAN, from cells of slightly less and more volume with the shape and atoms relaxed, at 0 K", "program": "dft", "known_error": "In our tests of r²SCAN on three strongly magnetic metals, the net moment's fall with pressure was within 12% of the measured one in two of them, but three times too small in YFe₂, and in 29 crystals whose d ln m/d ln V was 1 or more, another meta-GGA found no magnetic order in half, and typically differed by a factor of two in the rest."}, "caution": "The crystal's structure or ground state is in some doubt; see the notes after the results.", "values": {"log_moment_slope_with_log_volume": 3.17, "hydrostatic_bulk_modulus_GPa": 121}, "structure": {"cell": {"a": 3.269, "c": 6.512}, "sites": [["Zr", "2g", 0, 0, 0.2384], ["Ni", "1c", 0.5, 0.5, 0], ["Zn", "1d", 0.5, 0.5, 0.5]], "relaxed_in": "r²SCAN", "starting_structure": "a calculated one from the Alexandria database"}, "ground_state": {"method": "r²SCAN", "program": "dft", "energy_above_hull_meV_per_atom": 92, "magnetic_order": "antiferromagnetic"}, "notes_on_the_results": {"notes": ["With 2% less and more volume (steps of 0.02 in ln V), and the shape and atoms relaxed, in the same magnetic order, the pressure changes by +2.53 and −2.32 GPa, which is a bulk modulus of 121 GPa. Each 1% of volume changes a by 0.31% and c by 0.38%.", "The integral of the spin density's size, which is 0.35 μB per atom, changes by −6.00% when squeezed and by +6.67% when stretched, so d ln m/d ln V is 3.17.", "The remaining notes are on the crystal's structure and ground state.", "DFT often gives a metal weak moments that the real one lacks, so this one's may not be real."]}, "run_times": {"this_property": ["r²SCAN relaxation in a fixed cell, 5 runs (8 atoms, 676 k-points, spin-polarised): from 14 s to 25 s (both of those: 3 steps) on 16 vCPUs (Intel Xeon), summing to 91 s."]}}